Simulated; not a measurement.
{"film": "amorphous Sn–Zn oxide (Sn:Zn = 2:1)", "defect": "one H in an oxygen vacancy", "series": "Single H atoms in oxygen vacancies in amorphous Sn–Zn oxide (Sn:Zn = 2:1), from site to site", "method": "Plane-wave PAW DFT in our DFT code, at the one k-point (¼, ¼, ¼) and at the film's own fixed lattice. r²SCAN found the structures, with the middle of a smooth cutoff at 330 eV in the searches and then at 540 eV. HSE06, DD-PBE0 and HISS are single points at those structures, at 510 eV. DD-PBE0 has 1/ε∞ = 0.261 of exact exchange, by the film's calculated ε∞, and HISS is a double range-separated hybrid. An even number of electrons was relaxed without spin, and then tested for a lower magnetic state in r²SCAN, but in the hybrids only at saddles with a narrow gap. \"HSE06, relaxed\" is no single point, but has each structure converged again in HSE06. At each charge DFT relaxed starting structures about the site, and for a full shell that stayed there a learned potential proposed more. The lowest form at the site was taken, which needn't be the lowest in the cell. Where hops were searched, it then settled, step by step, into any lower minimum that it reaches with its electrons kept, either over less than 0.2 eV or, if that minimum is no hop away, by a way no higher than its lowest hop. Values are for the settled form unless they say otherwise. Only forms with the H on metal were searched, and a hydroxyl beside trapped electrons may lie lower, as one did by 1.1 eV in r²SCAN in a cell of amorphous SnO₂. Further electrons count as the defect's if a metal within 4.2 Å of the H has a good share of them, so their trap may be a new bond beside it. Some starts at −1 moved metals, an O or the H by 1 to 3 Å to make room for one, and how fast such a form arises is unknown. The learned potential followed up only the first round of those starts, and only where that gave a new or lower form. A formation energy has the Fermi level at the conduction edge, counts O from ½O₂ and H from ½H₂ at rest, and has Kumagai and Oba's correction for a charge's images. A level (q/q′) is the Fermi level at which those charges tie. Levels are counted from the same method's conduction edge in the perfect cell, with its atoms at rest, so a negative one is in the gap and a positive one in the band. That edge is at Γ, from a 2×2×2 mesh. Electrons that spread over more than a quarter of the atoms are the band's, and give no value. Atoms' shares and charges, lengths and harmonic wavenumbers are r²SCAN's. A free energy adds the ideal gas and three modes for each atom that comes or goes, and no other change in the film's vibrations or edges. To see whether the glass itself had relaxed, each full shell's form was undone, with any missing O put back in the best of up to 25 holes. A form one hop away wasn't, and may include such a gain. It's the end of one of the lowest few hops, and others may end lower. A metal counts as bonded to O and to H within 2.6 and 2.35 Å for Sn and 2.5 and 2.25 Å for Zn. A bond to O is broken or made if it passes that by 0.15 Å on both sides. Coordinates are in Å from the O, the vacant site, the H or the middle of two H.", "film's_making": "The film is modelled by 6 cubic and periodic cells of 152 atoms, with no surface and no hydrogen of their own. They're fully oxidised (Sn at +4, Zn at +2), so no cation dopes them, and they have no carriers. A learned potential cooled each from a melt, at 30 K/ps from 1,900 to 700 K, at no pressure. Its cations began mixed at random, and cells so small can't show whether they would separate. r²SCAN relaxed the cells to zero pressure, though a cube keeps a shear stress, mostly of 1 to 2 GPa, and aged them: it put a vacancy (neutral, and +2) or a proton at each O, or a hydride beside each metal atom, relaxed, undid that and relaxed again, and kept forms that were over 0.04 eV lower with no O–O or metal–metal bond. A wider search can still find lower ones. A sputtered or ALD film isn't made so, and its structure may differ.", "known_errors": "A random sample of defects was repeated, across some tens of amorphous oxides of In or Sn with various other cations. At the same structures, 34 r²SCAN levels differed in VASP by 0.03 eV, and 70 formation energies by 0.05 (root mean squares; 2 and 4% of the gap). From each method's conduction edge, 136 levels lay on average 0.53 eV higher in r²SCAN than in the RPA with G₀W₀'s edge, and 0.38 higher in HSE06 (20 and 14% of G₀W₀'s gap). DD-PBE0's and HISS's differed from the RPA's by 2 and 4% of it (root mean squares), though their gaps are 19 and 23% wider. None of those was a one-electron level, or that of a hydroxyl's own search. The following tests are of the same methods in amorphous In–Ga–Zn oxides, and not in this film. At 34 sites r²SCAN's search was repeated with twice the effort and another seed. Of their 60 forms, 49 kept their energy within 0.05 eV. Seven came out lower, by up to 0.4 eV (about 30% of r²SCAN's gap), and four higher, by up to 0.75. Forms in five compositions were relaxed again in cells eight times as large, in r²SCAN at the lower cutoff and with no new search. Some bare vacancies then gave their electrons to the band, and fell by 0.4 to 1.5 eV (30% of r²SCAN's gap or more), so the small cell can hold forms that a film wouldn't. They were all three neutral ones whose filled level lay within 0.3 eV of the conduction edge, three of 13 from there to 0.7, and seven of nine at +1 within 0.6, but none of 13 deeper forms. With electrons kept at the defect, 39 levels moved by 0.05 eV (root mean square; 4% of that gap), and 81 formation energies by 0.06, but 20 others, in which more than five atoms move over 0.5 Å, by 0.18 (15%). Those tests were made before starts that rearrange the film were added at −1. With about twice the starts, that form's energy then stayed within 0.05 eV at 11 of 16 sites, fell at two, by up to 0.7 eV (about half of r²SCAN's gap), and rose at three, by up to 0.5. In cells eight times as large, 20 forms with two electrons trapped beside one H were relaxed again too. Five of the nine whose filled level lay over r²SCAN's conduction edge or within 0.3 eV of it gave them to the band, but none of 11 deeper ones. With their electrons kept, their levels moved by 0.05 eV (root mean square; 3% of r²SCAN's gap).", "lab_check": "Nothing that this method gives for defects in this film has been checked against measurements. Against six measured amorphous oxides with Sn or Mg, HSE06's gaps were on average 31% too narrow, and HISS's and DD-PBE0's 12 and 15% off (root mean squares). What follows is of the same method in oxides of In, Ga and Zn alone. We found no measured thermodynamic level or formation energy of this defect in an amorphous film, so those and their trends with composition are unchecked. In crystalline ZnO, r²SCAN makes H on an O site a shallow donor, as is observed. Five of hydrogen's harmonic wavenumbers in crystalline ZnO and In₂O₃ were 5.3% from measured ones in r²SCAN (root mean square, with the stretches' anharmonicity taken out), which just misses our bar of 5%. This defect's two were 8% low and 5% high. HSE06's gap of amorphous InGaZnO₄ is 21% under measured ones, and DD-PBE0's and HISS's are 8 to 9% over.", "cell": {"atoms": "Sn38 Zn19 O95", "side_Å": 12.41, "film's_density_g/cm³": 6.33}, "site": "cell 3, site 63 (SnZn2), an O that was chosen at random, apart from its cell's others", "that_O_in_the_perfect_film": {"its_metals_(and_how_many_O_each_has)": "Zn at 1.90 Å (4 O), Sn at 1.99 Å (5 O), Zn at 2.04 Å (4 O)", "Bader_charge_e": -1.27, "electron's_potential_energy_over_the_mean_at_O_eV": 0.08, "atoms_within_3.5_Å_xyz": "O 0.00 0.00 0.00; Zn -1.56 1.07 -0.05; Sn 0.79 -0.43 1.77; Zn 1.62 0.23 -1.22; O 2.42 -1.20 0.85; O 2.17 2.01 -0.06; O -0.86 2.79 0.74; O -0.09 -2.99 -0.48; Zn -1.37 -2.59 0.91; O 1.89 -1.60 -1.88; O 0.04 -2.17 2.25; O 1.45 1.29 2.50; O -2.11 1.91 -1.73; O -0.90 0.00 3.24; O -2.78 1.27 1.61"}, "cell's_gap_eV": {"r²SCAN": 1.11, "HSE06": 2.18, "DD-PBE0": 2.99, "HISS": 3.16, "HSE06, relaxed": 2.26}, "calculated_static_permittivity_in_the_correction": 14.4, "charges": [{"charge": "+1", "starting_structures": "28", "hydrogen_is": "H on metal", "hydrogen": [{"nearest_O_Å": 2.712, "its_metals": "Zn at 1.60 Å (3 O), Zn at 1.74 Å (3 O)", "Bader_charge_e": -0.42}], "from_the_chosen_site_Å": 0.77, "film's_change": {"furthest_move": "Sn by 1.00 Å", "move_over_0.5_Å": "1 Sn, 1 Zn and 1 O", "bonds_broken": "1 Zn–O", "bonds_made": "1 Sn–O and 1 Zn–O"}, "atoms_within_3.5_Å_xyz": "H 0.00 0.00 0.00; Zn -0.90 1.32 0.06; Zn -0.62 -1.48 0.67; O 0.62 -2.59 -0.49; O 0.68 -1.88 2.12; Zn 2.73 0.59 -1.17; O -1.41 2.20 -1.65; O -0.16 2.99 0.80; O -2.12 1.57 1.70; O -2.18 -1.39 1.84; O -0.77 -1.14 -2.90; Sn 2.11 -0.60 2.44; O 3.12 -0.80 0.75; O -2.85 -1.45 -0.87; O 2.67 -1.19 -1.84; O -0.28 0.20 3.44", "H's_wavenumbers_cm⁻¹": [1684, 966, 487], "formation_energy_eV": {"r²SCAN": 2.87, "HSE06": 2.89, "DD-PBE0": 3.25, "HISS": 3.57, "HSE06, relaxed": 2.97}, "of_which_the_images'_correction_in_r²SCAN_eV": 0.09, "a_lower_form_one_hop_away": {"hop": "from H on metal to a hydroxyl", "barrier_in_r²SCAN_eV": 1.18, "formation_energy_eV": {"r²SCAN": 2.27, "HSE06": 2.19, "DD-PBE0": 2.55, "HISS": 2.85, "HSE06, relaxed": 2.27}}, "to_add_for_a_free_energy_eV": {"for its O, against 0.2 bar of O₂": {"100 °C": -0.39}, "for its H, against 0.05 bar of H₂": {"100 °C": 0.31}, "note": "Those two gases can't be in equilibrium together. In H₂, water sets a far lower potential for O, which wasn't calculated."}}, {"charge": "0", "starting_structures": "7, of which 4 gave electrons to the conduction band", "hydrogen_is": "H on metal", "hydrogen": [{"nearest_O_Å": 2.758, "its_metals": "Zn at 1.71 Å (3 O), Zn at 1.78 Å (3 O)", "Bader_charge_e": -0.39}], "trapped_electrons": {"of_the_highest_filled_level": "Sn with 4 O has 27% (and gains 0.62 e), Zn with 3 O has 5% (and gains 0.16 e)", "closest_of_those_metals": "Sn–Zn at 3.03 Å, against 3.33 in the perfect film"}, "from_the_chosen_site_Å": 0.94, "film's_change": {"furthest_move": "Sn by 0.22 Å"}, "trapped_electrons'_Kohn–Sham_level_eV": {"r²SCAN": -0.26, "HSE06": -0.88, "DD-PBE0": -1.64, "HISS": -1.56, "HSE06, relaxed": -0.83}, "formation_energy_eV": {"r²SCAN": 4.1, "HSE06": 4.05, "DD-PBE0": 4.07, "HISS": 4.38, "HSE06, relaxed": 4.03}}, {"charge": "−1", "starting_structures": "79, of which 43 gave electrons to the conduction band, 9 trapped their charge elsewhere in the film and 2 went to another place or bonding", "hydrogen_is": "H on metal", "hydrogen": [{"nearest_O_Å": 2.53, "its_metals": "Zn at 1.62 Å (3 O), Zn at 1.68 Å (2 O)", "Bader_charge_e": -0.43}], "trapped_electrons": {"of_the_highest_filled_level": "Sn with 4 O has 21% (and gains 0.95 e), Zn with 2 O has 11% (and gains 0.28 e)", "closest_of_those_metals": "Sn–Zn at 2.74 Å, against 3.33 in the perfect film"}, "from_the_chosen_site_Å": 1.75, "film's_change": {"furthest_move": "Zn by 0.64 Å", "move_over_0.5_Å": "1 Zn", "bonds_broken": "1 Zn–O"}, "atoms_within_3.5_Å_xyz": "H 0.00 0.00 0.00; Zn 1.57 -0.39 0.10; Zn -1.13 0.30 1.21; O -2.22 1.20 -0.18; O -0.27 1.02 -2.37; O 2.01 1.25 1.56; O 2.61 0.62 -1.22; O -1.55 -2.09 -1.38; O 1.89 -2.27 -0.29; O -0.93 1.99 2.27; Sn -1.18 2.55 -1.53; Sn 0.38 -1.02 3.08; Sn -0.93 -0.96 -3.01; O 0.83 3.21 -0.12; O 1.11 -1.00 -2.99; Sn 0.75 2.83 1.85", "H's_wavenumbers_cm⁻¹": [1756, 1010, 429], "trapped_electrons'_Kohn–Sham_level_eV": {"r²SCAN": -0.4, "HSE06": -1.1, "DD-PBE0": -1.86, "HISS": -1.74, "HSE06, relaxed": -1.14}, "formation_energy_eV": {"r²SCAN": 4.09, "HSE06": 3.78, "DD-PBE0": 3.44, "HISS": 3.67, "HSE06, relaxed": 3.7}, "of_which_the_images'_correction_in_r²SCAN_eV": 0.1, "to_add_for_a_free_energy_eV": {"for its O, against 0.2 bar of O₂": {"100 °C": -0.39}, "for its H, against 0.05 bar of H₂": {"100 °C": 0.31}, "note": "Those two gases can't be in equilibrium together. In H₂, water sets a far lower potential for O, which wasn't calculated."}}], "level_(+1/−1)_from_the_conduction_edge_eV": {"r²SCAN": 0.61, "HSE06": 0.44, "DD-PBE0": 0.09, "HISS": 0.05, "HSE06, relaxed": 0.37}, "that_level_with_the_lower_forms_one_hop_away_eV": {"r²SCAN": 0.91, "HSE06": 0.8, "DD-PBE0": 0.45, "HISS": 0.41, "HSE06, relaxed": 0.71}, "stable_charge_at_the_conduction_edge,_before_any_hop": {"r²SCAN": "+1", "HSE06": "+1", "DD-PBE0": "+1", "HISS": "+1", "HSE06, relaxed": "+1"}, "those_methods_agree_on_it": true, "formation_energy_of_this_site's_vacancy_with_no_H,_before_any_settling_elsewhere,_by_charge_eV": {"+2": {"r²SCAN": 2.7, "HSE06": 2.64, "DD-PBE0": 3.34, "HISS": 3.45, "HSE06, relaxed": 2.79}, "0": {"r²SCAN": 2.93, "HSE06": 2.71, "DD-PBE0": 2.73, "HISS": 3.0, "HSE06, relaxed": 2.72}}, "energy_of_filling_it_from_H₂,_for_each_H,_with_electrons_at_the_conduction_edge_eV": {"from charge 0 to +1": {"r²SCAN": -0.06, "HSE06": 0.17, "DD-PBE0": 0.52, "HISS": 0.57, "HSE06, relaxed": 0.24}, "from charge +2 to +1": {"r²SCAN": 0.16, "HSE06": 0.25, "DD-PBE0": -0.09, "HISS": 0.12, "HSE06, relaxed": 0.17}}, "notes": ["At charge 0, in r²SCAN, the highest filled level lies over the conduction edge or within 0.6 eV of it, so in a larger cell the band may take its electrons."], "note_on_the_runs": "A run of rough relaxations has up to four, with the time of all and the steps of the longest.", "run_times": ["rough r²SCAN relaxations of a search, in our DFT code, 46 runs (152 atoms): 60 to 1,926 s each on 4 vCPUs (AMD EPYC, AMD EPYC 9755, Intel Xeon).", "relaxations with a learned potential, and not DFT, 2 runs (152 atoms): 9 s each on one shared H100.", "r²SCAN relaxation and single point, in our DFT code, 4 runs (152 atoms): 147 to 646 s each on 8 vCPUs (AMD EPYC, AMD EPYC 9755, Intel Xeon).", "single points in HSE06, DD-PBE0, HISS, with the search for lower states, in our DFT code, 2 runs (152 atoms): 1,335 to 15,542 s each on 16 vCPUs (Intel Xeon, Intel Xeon Platinum 8375C).", "HSE06 relaxation and single point, in our DFT code, 2 runs (152 atoms): 20 to 25 s each on one H100.", "r²SCAN force constants by finite differences, in our DFT code, 3 runs (152 atoms): 130 to 189 s each on 8 vCPUs (AMD EPYC).", "HSE06 relaxation and single point, in our DFT code, 2 runs (152 atoms): 394 to 1,862 s each on 16 vCPUs (AMD EPYC).", "single points in HSE06, DD-PBE0, HISS, with the search for lower states, in our DFT code, 2 runs (152 atoms): 35 to 54 s each on one H100.", "the molecule O₂ in each method, in our DFT code (2 atoms): 289 s on 8 vCPUs (AMD EPYC 9755).", "the molecule H₂ in each method, in our DFT code (2 atoms): 115 s on 8 vCPUs (AMD EPYC 9755).", "single points in r²SCAN, HSE06, DD-PBE0, HISS, with the search for lower states, in our DFT code (152 atoms): 100 s on one H100.", "single points in HSE06, with the search for lower states, in our DFT code (152 atoms): 34 s on one H100."]}